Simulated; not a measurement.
{"formula": "CaYAuZn", "space_group": "P4mm", "property": "optical response and colour of a metal", "method": {"name": "r²SCAN", "program": "dft", "known_error": "In our tests on 21 metals, its reflectance near 633 nm missed the measured one by 4 percentage points in the median, but by 19 to 28 in copper, TiN and AuAl₂, and in an earlier test by 38 in VN."}, "notes": ["The spectrum is that of independent particles, without local fields or spin–orbit coupling. The free electrons' damping isn't calculated, but taken as 0.1 eV. The transitions between bands are smeared by 0.1 eV, and their lifetimes, which would smooth peaks and dips, are left out.", "A reflectance is a flat surface's at normal incidence, and the colour is that of its mirror reflection in daylight. They and ε are means over polarisations. The film is free-standing and has that mean ε, and the sunlight is AM1.5G. The sphere is far smaller than the wavelength, and a value for a range is a mean over photon energy. The dip is the lowest clear local minimum from 390 to 750 nm, and its place is only rough.", "r²SCAN puts the filled d bands of Au too high, so any transitions from them begin too low, in a true metal by some tenths of an eV.", "The lowest plasmon is taken as the first energy at which ε₁ rises through zero with an ε₂ under 2, or under 5 if that zero is sharp. The strongest peak of energy loss can lie far higher. Over 8 eV ε₁ often grazes zero, so the plasmon can be many eV wide, and another zero could have counted. Its energy hasn't been tested against measurement."], "values": {"unscreened_plasma_energy_of_free_electrons_eV": 4.29, "least_unscreened_plasma_energy_over_polarisations_eV": 3.65, "polarisation_of_plasmon_and_onset": "across c", "lowest_plasmon_eV": 11.97, "interband_onset_eV": null, "reflectance_percent": {"450 nm": 40, "550 nm": 47, "633 nm": 59, "650 nm": 62}, "permittivity_at_633_nm": {"ε1": -6.1, "ε2": 7.9}, "dip_in_reflectance": {"wavelength_nm": 420, "reflectance_percent": 39}, "interband_ε2": {"0.5 eV": 100, "0.75 eV": 51, "1 eV": 28, "1.25 eV": 22, "1.5 eV": 14, "2 eV": 7.5, "3 eV": 8.2, "5 eV": 5.0}, "plasmonic_quality_−ε1/ε2_at_633_nm": 0.77, "colour_CIELAB": {"L*": 75, "a*": 5, "b*": 8, "C*": 10}, "sunlight_absorbed_by_an_opaque_piece_percent": 36, "daylight_through_a_10_nm_film_percent": 45, "width_of_hyperbolic_range_eV": 0.0, "absorption_of_a_small_sphere_in_water_um2_per_um3": {"400 to 700 nm": 30, "700 to 1350 nm": 5.6}, "mean_interband_ε2_from_800_to_2500_nm": 39}, "structure": {"cell": {"a": 3.608, "c": 7.204}, "sites": [["Ca", "1a", 0, 0, 0], ["Y", "1a", 0, 0, 0.4948], ["Au", "1b", 0.5, 0.5, 0.2706], ["Zn", "1b", 0.5, 0.5, 0.7296]], "relaxed_in": "r²SCAN", "starting_structure": "a calculated one from the Alexandria database"}, "ground_state": {"method": "r²SCAN", "program": "dft", "energy_above_hull_meV_per_atom": 50, "magnetic_order": "none"}, "notes_on_the_results": {"notes": ["The free electrons' plasma energy is 4.29 eV (4.6 across c and 3.6 along c). The plasmon is given for light polarised across c, where the crystal conducts best. With the transitions between bands, the lowest plasmon lies at 11.97 eV, where that polarisation's ε₁ rises through zero and ε₂, with the free electrons' part, is 0.48.", "For light polarised across c, the ε₂ of the transitions between bands is already over 1 at 0.3 eV, the lowest energy that is looked at, so no onset is given. A clear window, in which it stays under 1 just above the plasmon, is looked for only where the plasmon lies under 5 eV.", "At 633 nm, depending on the polarisation, it reflects 57% across c and 63% along c, a contrast of 6 points.", "The absorption of a small sphere of it in water has no strong, clear peak between 0.5 and 5 eV, but rises to 78 μm² per μm³ by 5 eV. The sphere's plasmon needs ε₁ near −3.5 and a small ε₂.", "From 3.75 eV to 3.96 eV, ε₁ is negative for one polarisation and positive for another, and that is the widest of several such stretches. But to count as hyperbolic it has to be larger in size than ε₂ in both, and no such range is 0.05 eV wide. Within that stretch it comes nearest at 3.84 eV, where ε is −1.0 + 5.9i across c and 0.28 + 6.8i along c."]}, "run_times": {"this_property": ["r²SCAN single point with independent-particle optics (4 atoms, 576 k-points, 66 bands, k·p interpolation between the k-points): 41 s on 4 vCPUs (AMD EPYC)."]}}